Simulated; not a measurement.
{"formula": "FrLaZnTe3", "space_group": "Cmcm", "property": "relaxed structure and formation energy", "method": {"name": "r²SCAN+rVV10", "program": "dft", "known_error": "On compounds with a large volume per atom in our tests, it missed measured formation enthalpies by 0.06 eV per atom and volumes by 1.7% on average."}, "notes": ["A learned potential took the relaxation's first steps, and DFT finished it. No distortion of lower symmetry was looked for, except any that an order of spins or orbitals brings, so the crystal may be unstable against one.", "The values with spin–orbit coupling rest on a further run, with no atom moved. All the others leave it out.", "The hull is built from a list of measured and predicted phases of these elements, in the same method. Most of those were relaxed by a learned potential and then loosely by DFT, which in a few left the potential's cell as it was.", "A label such as Te1 counts that element's sites, in the structure's order.", "Our list of phases has no other structure of this formula, so none was compared.", "Nearly all the compounds of Fr from which the hull is built are copies of like elements' compounds, so a missing competing phase is likelier than usual.", "Francium has no stable isotope, so this crystal is radioactive.", "The gap in r²SCAN+rVV10 is typically 20 to 30% too narrow, by our tests.", "With spin–orbit coupling a gap in r²SCAN+rVV10 is usually too narrow, so it needn't be nearer the real one than the gap without."], "structure": {"cell": {"a": 4.55, "b": 16.986, "c": 12.143}, "sites": [["Fr", "4c", 0, 0.2591, 0.25], ["La", "4a", 0, 0, 0], ["Zn", "4c", 0, 0.5413, 0.25], ["Te", "4c", 0, 0.9446, 0.25], ["Te", "8f", 0, 0.375, 0.5666]], "relaxed_in": "r²SCAN+rVV10", "before_relaxation": {"source": "a guess, made by putting other elements into another crystal's structure, with its cell estimated from like compounds, by learned potentials and a fit to DFT's volumes", "space_group": "Cmcm", "cell": {"a": 4.629, "b": 17.201, "c": 12.345}, "sites": [["Fr", "4c", 0, 0.2573, 0.25], ["La", "4a", 0, 0, 0], ["Zn", "4c", 0, 0.5347, 0.25], ["Te", "4c", 0, 0.9414, 0.25], ["Te", "8f", 0, 0.3784, 0.5717]]}}, "values": {"formation_energy_eV_per_atom": -1.332, "energy_above_hull_meV_per_atom": 0, "band_gap_eV": 1.89, "gap_is_direct": true, "least_direct_gap_eV": 1.89, "density_g_per_cm3": 5.73, "volume_Å3_per_atom": 39.1, "magnetic_order": "none", "formation_energy_with_spin_orbit_eV_per_atom": -1.327, "band_gap_with_spin_orbit_eV": 1.69, "least_direct_gap_with_spin_orbit_eV": 1.69, "dimensions_of_bonding": 3, "is_polar": false, "nearest_neighbours_Å": {"Zn–Te": 2.64, "La–Te": 3.18, "Fr–Te": 3.89}, "neighbours": {"Fr": "8 Te (2 at 3.89, 4 at 3.91 and 2 at 4.32 Å)", "La": "6 Te (2 at 3.18 and 4 at 3.22 Å) [LaTe₆ octahedron]", "Zn": "4 Te (2 at 2.64 and 2 at 2.81 Å) [ZnTe₄ tetrahedron, angles 108 to 115°]", "Te1": "2 Zn at 2.81 Å (108° apart), 2 La at 3.18 Å and 2 Fr at 3.89 Å", "Te2": "1 Zn at 2.64 Å, 2 La at 3.22 Å and 3 Fr (2 at 3.91 and 1 at 4.32 Å)"}, "shortest_distances_of_other_pairs_Å": {"La–Zn": 3.86}, "lowest_mixture_of_other_formulas": [{"formula": "FrLaTe2", "space_group": "R-3m", "share_of_atoms": 0.667, "formation_energy_eV_per_atom": -1.719, "structure_is_by_analogy": true}, {"formula": "ZnTe", "space_group": "F-43m", "share_of_atoms": 0.333, "formation_energy_eV_per_atom": -0.534, "structure_is_from": "the Materials Project"}], "energy_above_that_mixture_meV_per_atom": -8}, "notes_on_the_results": {"notes": ["Through its 6 Te, La shares edges with 2 La and 4 Zn, and corners with 2 La (La–Te–La 146°). Through its 4 Te, Zn shares edges with 4 La, and corners with 2 Zn (Zn–Te–Zn 108°). That count leaves out Fr.", "The formation energy is relative to bcc Fr (a calculated form, as the solid has never been made), double hcp La, hcp Zn and trigonal Te.", "The relaxed crystal is itself among the listed phases, one built by analogy with a form of CsLaZnTe₃.", "No moments survive from a start with parallel spins.", "The band gap is direct, at Γ."]}, "run_times": {"relaxation_and_ground_state": ["The learned potential PET-MAD, first guess at the structure, which DFT may not use (12 atoms): 12 s on 4 vCPUs (AMD EPYC).", "r²SCAN+rVV10 single point, 2 runs (12 atoms): 66 s (20 k-points) and 2.9 min (24 k-points, spin-polarised) on 4 vCPUs (Intel Xeon).", "r²SCAN+rVV10 relaxation, 2 runs (12 atoms): 51 s (96 k-points, 2 steps) and 2.3 min (24 k-points, 9 steps) on 16 vCPUs (Intel Xeon).", "r²SCAN+rVV10 single point with band energies (12 atoms, 24 k-points, bands at 48 k-points): 22 s on 16 vCPUs (Intel Xeon).", "r²SCAN+rVV10 single point with band energies (12 atoms, 24 k-points, bands at 4 k-points): 75 s on 4 vCPUs (Intel Xeon).", "r²SCAN+rVV10+SOC single point with band energies, 2 runs (12 atoms, 20 k-points): 1.9 min (bands at 7 k-points) and 15 min (with a search for the band edges over many further k-points) on 16 vCPUs (Intel Xeon).", "Together these used 5.9 vCPU-hours."]}}